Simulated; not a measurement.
{"property": "binding of a point defect to a dislocation", "host": "C", "host_structure": "diamond-cubic", "dislocation": "30° Shockley partial", "burgers_vector": "1/6⟨112⟩, 1.45 Å long", "line": "⟨110⟩", "glide_plane": "{111}", "form": "glide set, with its core atoms paired along the line", "defect": "interstitial Na", "series": ["Interstitials at the 30° Shockley partial in diamond, by defect", "Interstitial Na at the dislocations of diamond, by dislocation", "Interstitial Na at the 30° Shockley partial in diamond-cubic elements, by host"], "definition": "The defect's energy in the perfect crystal less that at its best place found at the core, each over the same cell without it, so that a positive value means attraction. The defect is defined by the atoms added and removed, and may take any shape. The main value has the Fermi level at the middle of each method's own gap, and on each side the charge that HSE06 makes stable there, among those found. The cores' own bands keep their filling.", "cell": "A periodic cell of 576 atoms, 10.1 Å long along the line, has two straight dislocations of opposite sign, joined by a ribbon of intrinsic stacking fault. Each lies 11 Å from the nearest other, and the cell was strained to cancel its mean stress, except along the line. One dislocation takes the defect.", "method": "Plane-wave PAW DFT in our DFT code, at 0 K, with no vibrations or spin–orbit coupling. Every run has a cutoff of 330 eV (the middle of its fade, and below the program's default for many elements) and Gaussian smearing of 0.01 eV. r²SCAN relaxed the structures, at its own lattice. The values in HSE06 and a dielectric-dependent r²SCAN hybrid (17.3% exact exchange, which is 1/ε∞ in r²SCAN) are single points on those. Each supercell's energy follows our DFT code's search for lower electronic states, magnetic ones included. The reference is a perfect supercell of 576 atoms with the same length along the line. Forces are under 0.02 eV/Å, at the k-point (¼, ¼, ¼). Charged cells have Kumagai and Oba's correction, with r²SCAN's static permittivity (a mean of 5.8), and the two cells are aligned by the potential at the atoms farthest from the cores. A charge counts only where our own test finds its carriers bound to the defect, and not spread through the cell or along a core. A carrier that only a hybrid's own relaxation would trap is missed.", "search": "At the core the learned potential PET-MAD made 96 relaxations, from unlike hollows and other places and from random leaps. At each charge of the main search another learned potential relaxed 76 starts. In 88 more in all, the interstitial had changed places with a near atom. DFT relaxed 7 structures: the lowest of those, and at other charges its own lowest. The perfect crystal was searched likewise, with 3 in DFT.", "known_errors": "This kind of calculation missed its small check against measurements. In Si, r²SCAN binds neutral O 44% and neutral B 90% more strongly than measured, and neutral Au 53% more weakly, though measurements average over sites. A weaker check of sites, mostly against images of nitride alloys, passed with 9 of 10: in eight cases in GaN, AlN and diamond (four from one experiment) r²SCAN puts the solute on the observed side of the core, as its size alone would, and in GaN it picks the dislocation that gathers more Al, but not the one that gathers more Mg. Binding energies in other hosts, and the charge levels, are unchecked. In 15 repeats, a cell with 1.8 times the atoms changed r²SCAN's binding by 0.025 eV (3%) on average, and by up to 0.08 eV (20%) for a charged dopant in GaAs. In 5, a longer line changed it by 0.016 eV (1%) on average. In 29 random cases, two searches from different seeds, one twice as wide and neither with exchanges of atoms, gave main values within 0.05 eV in 25. For a vacancy and an interstitial in SiC they differed by 0.6 and 0.7 eV (19 and 66%). In 6 cases the energy at some charge differed by over 0.1 eV, so the other charges and the levels are less sure. On 67 bindings in 14 semiconductors, r²SCAN in VASP differed by 0.024 eV (2%) on average, and at most by 0.18 eV (43%), for Cu in InP. That leaves out five in which VASP ended in another spin state, and those in which it gave no value. In 58 tests of r²SCAN, PBEsol and RPBE on small cells, these settings gave forces within 0.5% of those at 600 eV with the default cores.", "charge": {"at_the_core": 1, "in_the_perfect_crystal": 1}, "binding_energy_eV": {"r²SCAN": 9.1, "HSE06": 9.17, "dielectric-dependent r²SCAN hybrid": 9.24}, "agreement": "All find attraction. They span 0.14 eV, or 2% of their mean size.", "by_charge": {"+1": {"r²SCAN at the core": "14 C at 1.91–2.35 Å, 0.0 μB", "r²SCAN in the perfect crystal": "10 C at 1.73–1.92 Å, 0.0 μB", "binding_eV": {"r²SCAN": 9.1, "HSE06": 9.17}}, "0": {"r²SCAN at the core": "13 C at 1.90–2.34 Å, 1.0 μB", "r²SCAN in the perfect crystal": "10 C at 1.73–2.03 Å, 1.0 μB", "binding_eV": {"r²SCAN": 9.49, "HSE06": 9.55}}, "−1": {"r²SCAN at the core": "12 C at 1.90–2.34 Å, 0.0 μB", "r²SCAN in the perfect crystal": "10 C at 1.74–2.09 Å, 0.0 μB", "binding_eV": {"r²SCAN": 9.62, "HSE06": 9.82}}}, "charge_levels": {"about": "Transitions between the charges that count, in eV above the perfect crystal's valence edge, so with no shallow, hydrogen-like ones. HSE06 has only the charges that r²SCAN makes stable in or near its gap, at the core or in the crystal. The core's are given only within the window in which the clean core stays neutral, as judged by the clean array's bands and by opening a bond to trap two carriers. Here it's narrowed by a deeper trap, which separate runs found by relaxing a guest's charged form without the guest.", "r²SCAN": {"crystal's_gap": 4.38, "in_the_perfect_crystal": {"+1/0": 3.2, "0/−1": 3.87}, "window": [0.07, 3.77], "at_the_core": {"+1/0": 2.81, "0/−1": 3.74}, "binding_eV_with_the_Fermi_level_at_the_window's_ends": [9.1, 9.52]}, "HSE06": {"crystal's_gap": 5.29, "in_the_perfect_crystal": {"+1/0": 3.85, "0/−1": 4.44}, "window": [0.07, 4.58], "at_the_core": {"+1/0": 3.46, "0/−1": 4.17}, "binding_eV_with_the_Fermi_level_at_the_window's_ends": [9.17, 9.82]}}, "by_place": {"about": "r²SCAN's binding at each unlike place that it relaxed, with the charge +1 there and in the perfect crystal.", "columns": ["x from the core's middle (Å)", "y", "the clean site's volume (% over the crystal's)", "nearest atoms", "binding (eV)"], "rows": [[0.0, -0.1, 7.5, "14 C at 1.91–2.35 Å", 9.1], [0.1, 0.1, 7.0, "11 C at 1.85–2.20 Å", 8.82], [0.2, -0.3, 4.6, "13 C at 1.92–2.37 Å", 8.62]]}, "structures_in_r²SCAN": {"about": "Of the main states. Atoms are given in Å from the guest, with z along the line, and at the core y normal to {111}. The crystal's nearest neighbours are 1.54 Å apart. An interstitial's clean site is the six nearest atoms of the clean cell. A Löwdin charge depends on its basis, and suits only a comparison of the two places.", "clean_core": {"period_ang": 5.03, "in_5.03_ang_of_line": {"rings_of_3_4_5_or_7_atoms": {"5": 3}, "atoms_without_their_four_usual_neighbours": {}}, "shortest_and_longest_bonds_ang": {"C–C": [1.47, 1.71]}, "least_and_greatest_bond_angle_deg": [91, 125]}, "at_the_core": {"ang_from_the_core's_middle": 0.1, "side": "level with its middle", "clean_site's_Voronoi_volume_percent_over_the_crystal's": 7.5, "electron's_potential_energy_at_the_clean_site_over_the_far_atoms'_eV": -0.1, "nearest_atoms": "14 C at 1.91–2.35 Å", "host_atoms_that_moved_over_0.3_bonds": 2, "Lowdin_charge_e": 0.85, "moment_added_to_the_cell_muB": 0.0, "charge_correction_eV": 0.21, "atoms": ["Na 0.00 0.00 0.00", "C -1.33 0.46 -1.28", "C 1.43 0.37 1.26", "C -0.11 -1.89 0.66", "C 0.07 1.05 -1.74", "C -1.27 0.36 1.56", "C 1.42 0.37 -1.44", "C 0.06 1.02 1.81", "C 1.35 -1.27 0.99", "C -0.12 -1.81 -1.14", "C -2.00 0.88 0.19", "C -1.29 -1.04 -1.57", "C 2.10 0.90 -0.09", "C 1.30 -1.22 -1.48", "C -1.08 -1.21 1.70", "C 2.07 -1.75 -0.28"]}, "in_the_perfect_crystal": {"nearest_atoms": "10 C at 1.73–1.92 Å", "host_atoms_that_moved_over_0.3_bonds": 0, "Lowdin_charge_e": 0.86, "moment_added_to_the_cell_muB": 0.0, "charge_correction_eV": 0.21, "atoms": ["Na 0.00 0.00 0.00", "C -0.01 -1.73 0.00", "C 1.63 0.58 0.00", "C -0.82 0.58 1.41", "C -0.82 0.58 -1.41", "C 1.56 -1.10 0.00", "C -0.79 -1.10 1.35", "C -0.79 -1.10 -1.35", "C 0.78 1.11 -1.35", "C 0.78 1.11 1.35", "C -1.57 1.11 0.00"]}}, "run_times": ["r²SCAN relaxation of the host alone in the dipole's cell, with a search for lower electronic states, in our DFT code (576 atoms): 303 s on 8 vCPUs (AMD EPYC).", "a search of a defect's sites and shapes, with the learned potential PET-MAD, 2 runs (576 atoms): 384 to 504 s each on 16 vCPUs (Intel Xeon).", "r²SCAN relaxation of the defect in the dipole's cell, with a search for lower electronic states, in our DFT code, 7 runs (577 atoms): 14 to 24 s each on one H100.", "relaxations with a learned potential, and not DFT, 16 runs (577 atoms): 7 to 33 s each on one shared H100.", "r²SCAN relaxation of the host after the guest has left, in the dipole's cell, with a search for lower electronic states, in our DFT code, 3 runs (576 atoms): 14 to 18 s each on one H100.", "HSE06 single point of the defect in the dipole's cell, with a search for lower electronic states, in our DFT code, 3 runs (577 atoms): 23 to 24 s each on one H100.", "HSE06 single point of the host alone in the dipole's cell, with a search for lower electronic states, in our DFT code (576 atoms): 27 s on one H200.", "r²SCAN relaxation of carriers that the clean core traps, in the dipole's cell, with a search for lower electronic states, in our DFT code, 2 runs (576 atoms): 332 to 744 s each on 8 vCPUs (AMD EPYC).", "dielectric-dependent r²SCAN hybrid single point of the defect in the dipole's cell, with a search for lower electronic states, in our DFT code (577 atoms): 28 s on one H100.", "dielectric-dependent r²SCAN hybrid single point of the host alone in the dipole's cell, with a search for lower electronic states, in our DFT code (576 atoms): 30 s on one H200.", "r²SCAN relaxation of the host alone in the perfect supercell, with a search for lower electronic states, in our DFT code (576 atoms): 261 s on 8 vCPUs (AMD EPYC).", "r²SCAN relaxation of the defect in the perfect supercell, with a search for lower electronic states, in our DFT code, 3 runs (577 atoms): 14 to 24 s each on one H100.", "HSE06 single point of the defect in the perfect supercell, with a search for lower electronic states, in our DFT code, 3 runs (577 atoms): 23 to 26 s each on one H100.", "HSE06 single point of the host alone in the perfect supercell, with a search for lower electronic states, in our DFT code (576 atoms): 25 s on one H200.", "dielectric-dependent r²SCAN hybrid single point of the defect in the perfect supercell, with a search for lower electronic states, in our DFT code (577 atoms): 29 s on one H100.", "dielectric-dependent r²SCAN hybrid single point of the host alone in the perfect supercell, with a search for lower electronic states, in our DFT code (576 atoms): 42 s on one H200."]}